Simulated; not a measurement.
{"formula": "Li4PrEr3Te8", "space_group": "R-3m", "property": "effective masses", "method": {"name": "r²SCAN+rVV10 without spin–orbit coupling or phonons, as the bare bands' conductivity masses, averaged over each edge's carriers at 300 K", "program": "Our DFT code and BoltzTraP2 26.3.1", "known_error": "We have no test with 4f electrons in the core, and in our tests against HSE06 with spin–orbit coupling, r²SCAN's mean masses were 8% off for the electrons of 12 semiconductors and 13% off for the holes of nine, which were mostly too light."}, "notes": ["A carrier's mass is the harmonic mean over directions.", "The distance to the next band is the least at one k-point, among the states within 0.1 eV of the edge.", "Spin–orbit coupling on its heavy atoms can change the masses markedly.", "Real 4f levels, which are left out, can lie within the gap, and then take the place of a band edge.", "The calculated cell is nearly 4 copies of a smaller one. That folds the bands, so the next band can be the same one, brought from another wavevector.", "The remaining notes are on the crystal's structure and ground state.", "Pr and Er are calculated as trivalent, with their 4f electrons held in the core, so those moments and levels are left out. Their PAW files are pslibrary's, regenerated with an added f projector that was set by agreement with VASP.", "Without spin–orbit coupling, a narrow gap in r²SCAN+rVV10 of a compound of Sb, Te, Hg or Tl can be too wide as well as too narrow.", "With spin–orbit coupling a gap in r²SCAN+rVV10 is usually too narrow, so it needn't be nearer the real one than the gap without.", "The ground state's values with spin–orbit coupling are our DFT code's without it, plus the changes that VASP finds in r²SCAN, since our DFT code can't add it with our PAW files that hold 4f electrons in the core."], "caution": "The crystal's structure or ground state is in some doubt; see the notes after the results.", "values": {"electron_mass_mₑ": 0.43, "electron_masses_by_direction_mₑ": {"in the ab plane": 0.39, "along c": 0.54}, "electron_density_of_states_mass_mₑ": 0.9, "effective_density_of_conduction_states_at_300_K_per_cm3": 2.2e+19, "distance_to_the_next_conduction_band_eV": 0.0, "hole_mass_mₑ": 0.57, "hole_masses_by_direction_mₑ": {"in the ab plane": 1.1, "along c": 0.3}, "hole_density_of_states_mass_mₑ": 1.6, "effective_density_of_valence_states_at_300_K_per_cm3": 5e+19, "distance_to_the_next_valence_band_eV": 0.0}, "structure": {"cell": {"a": 8.665, "c": 21.069}, "sites": [["Li", "3a", 0, 0, 0], ["Li", "9e", 0.5, 0, 0], ["Pr", "3b", 0, 0, 0.5], ["Er", "9d", 0.5, 0, 0.5], ["Te", "6c", 0, 0, 0.2503], ["Te", "18h", 0.1615, 0.8385, 0.0811]], "relaxed_in": "r²SCAN+rVV10", "starting_structure": "a calculated one from the Alexandria database"}, "ground_state": {"method": "r²SCAN+rVV10", "program": "our DFT code", "energy_above_hull_meV_per_atom": 9, "magnetic_order_without_4f_moments": "none"}, "notes_on_the_results": {"notes": ["Two bands meet at the conduction bottom, to within 5 meV.", "The remaining notes are on the crystal's structure and ground state.", "The ground state's band edges weren't searched for again with spin–orbit coupling, so its gap with that may be too wide."]}, "run_times": {"this_property": ["Our DFT code, r²SCAN+rVV10 single point with band energies, 6 runs (16 atoms, 3×3×3 k-mesh): from 6 s (bands at 19 k-points) to 47 s (bands at 320 k-points) on 16 vCPUs, summing to 2.1 min.", "Our DFT code, r²SCAN+rVV10 single point with band energies (16 atoms, 3×3×3 k-mesh, bands at 1 k-point): 12 s on 4 vCPUs (Intel Xeon).", "BoltzTraP2, band interpolation and Boltzmann transport (16 atoms, 6 bands, 601 irreducible k-points): 8 s on 4 vCPUs (AMD EPYC).", "Together these used 35 vCPU-minutes."]}}